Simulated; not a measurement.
{"formula": "LiNiPO4", "space_group": "Pnma", "property": "relaxed structure and ground state", "method": {"name": "PBE+U (U = 6.2 eV on Ni)", "program": "dft", "in_general": "The crystal is relaxed with density functional theory in a plane-wave PAW code, using PBE+U, with spin. That is PBE, a GGA functional, with Dudarev's U of 2.4 eV on V, 2.8 eV on Cr, 3.9 eV on Mn, 3.5 eV on Fe, 3.32 eV on Co, 6.2 eV on Ni, 4.38 eV on Mo and 6.2 eV on W. DFT starts from a learned potential's guess (PET-MAD or PET-OMat) where that lies near the starting structure, and from the starting structure too where the guess goes far. A few collinear magnetic orders are tried wherever a moment survives, and the relaxation keeps the starting symmetry unless such an order, or an order of the orbitals, lowers it. All this is at 0 K, for perfectly ordered crystals, without zero-point energy, spin–orbit coupling or long-range dispersion forces. Each U acts on the metal's d orbitals, made orthogonal to its neighbours' orbitals. The values are those that Wang et al. use (2021, Sci. Rep. 11, 15496), but we refitted V's, Cr's and Fe's to measured enthalpies, since theirs act on other orbitals and are too strong on these. With a U the d electrons can settle in several states. So where a magnetic ion's electrons have a choice of orbitals, or a magnet has little or no gap, the DFT code searches for the lowest state within the cell. Where its orbitals have less symmetry than the crystal, the atoms are free to follow.", "caveats": ["The reference energies of O₂, F₂, Cl₂ and each metal with a U, and most values of U, were fitted to measured formation enthalpies, which may have included this crystal's."]}, "structure": {"cell": {"a": 10.207, "b": 5.945, "c": 4.74}, "sites": [["Li", "4a", 0, 0, 0], ["Ni", "4c", 0.2242, 0.25, 0.4829], ["P", "4c", 0.4062, 0.25, 0.9169], ["O", "4c", 0.0483, 0.25, 0.7026], ["O", "4c", 0.4009, 0.25, 0.2409], ["O", "8d", 0.1646, 0.5428, 0.2755]], "relaxed_in": "PBE+U (U = 6.2 eV on Ni)", "starting_structure": "a measured one from the Crystallography Open Database", "before_relaxation": {"space_group": "Pnma", "cell": {"a": 10.032, "b": 5.854, "c": 4.677}, "sites": [["Li", "4a", 0, 0, 0], ["Ni", "4c", 0.2244, 0.25, 0.4825], ["P", "4c", 0.4057, 0.25, 0.9167], ["O", "4c", 0.0508, 0.25, 0.6978], ["O", "4c", 0.3992, 0.25, 0.2427], ["O", "8d", 0.1668, 0.5439, 0.2783]]}}, "values": {"volume_Å3_per_atom": 10.27, "density_g_per_cm3": 3.71, "formation_energy_eV_per_atom": -2.267, "band_gap_eV": 4.07, "least_direct_gap_eV": 4.18, "magnetic_order": "antiferromagnetic", "net_spin_moment_μB_per_formula_unit": 0.0, "largest_atomic_spin_moment_μB": 1.74}, "measured": ["Measured at an unlisted temperature: a = 10.032 Å, b = 5.854 Å and c = 4.677 Å (Abrahams and Easson, Acta Crystallographica C, 1993; COD 2001689). The relaxed volume is 4.7% larger. In the measured cell, the relaxed fractional coordinates put every atom within 0.04 Å of its measured place."], "notes_on_the_results": {"notes": ["Relaxed LiNiPO₄: space group Pnma, 28 atoms in the primitive cell, 10.27 Å³ per atom, 3.71 g/cm³", "Neighbours: Li has 6 O (2 at 2.11, 2 at 2.14 and 2 at 2.18 Å) [LiO₆ octahedron, angles 72 to 108°]. Ni has 6 O at 2.08 to 2.17 Å [NiO₆ octahedron, angles 69 to 113°]. P has 4 O (1 at 1.54, 1 at 1.56 and 2 at 1.58 Å). O1 has 1 P at 1.56 Å, 1 Ni at 2.08 Å and 2 Li at 2.11 Å. O2 has 1 P at 1.54 Å, 1 Ni at 2.14 Å and 2 Li at 2.18 Å. O3 has 1 P at 1.58 Å, 2 Ni at 2.09 and 2.17 Å and 1 Li at 2.14 Å. The shortest Li–Li distance is 2.97 Å, Li–Ni 3.18 Å and Ni–Ni 3.84 Å.", "Formation energy: −2.267 eV per atom, from bcc Li (space group Im-3m), Ni's fitted energy, black P (space group Cmce; measured enthalpies usually start from red P or else from white P, which lies higher) and O₂'s fitted energy.", "Magnetism: antiferromagnetic, with no net moment. Spins are opposed in all of the Ni–Ni pairs at 3.84 Å and in none at 4.74 Å. The spins form alternating (010) layers, 3.0 Å apart. The moments within atomic spheres, whose radii are about 0.4 of each atom's shortest bond and so grow with it, are Ni ±1.74 μB.", "This is the lowest state found from 14 collinear starts. On the structure relaxed from parallel spins, rougher runs with fewer k-points give the states these energies in meV per Ni, by the share of Ni–Ni pairs that are opposed: this order (all at 3.84 Å, none at 4.74 Å and none at 5.56 Å), −7.8; half at 3.84 Å, none at 4.74 Å and none at 5.56 Å, −5.8; half at 3.84 Å, all at 4.74 Å and all at 5.56 Å, −5.7; half at 3.84 Å, none at 4.74 Å and half at 5.56 Å, −5.7; parallel, 0. With the full k-points, and relaxed only where that promised a gain, this state lies 7.8 meV per Ni below parallel spins. Relaxing this order promised next to no gain, so its structure is the one to which the parallel start relaxed. The list leaves out further states, from −5.6 up.", "Occupations of the d shells' natural orbitals, out of 1 for each spin, with U = 6.2 eV on Ni: Ni, majority 1.00 × 5 and minority 1.00 × 3, 0.11 × 2.", "Band gap (PBE+U): 4.07 eV, indirect, from Γ to the zone-boundary point k = (0, 0.5, 0.5). The least direct gap is 4.18 eV, at the zone-boundary point k = (0, 0.5, 0.5). Here k is in the reciprocal axes of the conventional cell."]}, "run_times": {"this_calculation": ["The learned potential PET-OMat, first guess at the structure, which DFT may not use (28 atoms): 10 s on 4 vCPUs (AMD EPYC).", "PBE+U single point, 15 runs: from 7 s (28 atoms, 24 k-points, light settings) to 27 s (56 atoms, 12 k-points, spin-polarised, light settings) on 4 vCPUs, summing to 3.7 min.", "PBE+U single point, 6 runs (spin-polarised): from 7 s (56 atoms, 15 k-points, light settings) to 24 s (28 atoms, 140 k-points) on 16 vCPUs, summing to 72 s.", "PBE+U relaxation (28 atoms, 36 k-points, spin-polarised, 7 steps): 9 s on 16 vCPUs (AMD EPYC).", "PBE+U single point with band energies, 2 runs (28 atoms, 140 k-points, spin-polarised): 29 s (bands at 73 k-points) and 40 s (bands at 25 k-points) on 16 vCPUs (AMD EPYC).", "Together these used 55 vCPU-minutes."]}}